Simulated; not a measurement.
{"material": "amorphous SiO₂/largely crystalline HfO₂ with an oxide layer of 75% Ti and 25% Eu", "family": "dipole layers between amorphous silica and largely crystalline hafnia", "design": {"dopant": "Eu", "codopant": "Ti", "share": 75}, "added_cations_1e14_per_cm2": {"Eu": 1.81, "Ti": 5.44}, "method": "Learned potentials made this structure. NEP89 quenched the two films, and PET-MAD relaxed them, and then, with every mass set to 25 u, melted the middle of the stack at 5000 K, held it at 3200 K for 4.5 ps, cooled it to 1400 K in 9 ps and then to 100 K, and relaxed it. r²SCAN in VASP at 420 eV (PAW, Γ point, dipole correction) then relaxed it for up to 12 steps, towards 0.12 eV/Å. Atoms tagged 0 stayed where the potentials put them, and those tagged 2 moved as one body. A threshold shift is the vacuum step of a blank, which is the same stack with a layer of HfO₂, less this stack's. The learned potential is poor for open 4f shells, so it melted Y in place of Eu, and only the DFT relaxation tells the two apart. There Eu is trivalent, with its 4f electrons held in the core, so their levels are left out of the gap. Our DFT code has no PAW file of Eu, Gd or Yb with 4f in the core, so VASP calculated these cells. The undoped ones are our DFT code's.", "check_against_measurements": "This method missed its check: for six elements, differences between mean shifts were 0.32 V off, where 0.25 was allowed and predicting no change gives 0.44. That supports a large change's direction, and not its size. The other quantities are unchecked. No measured shift was compared for Eu. Measured with Ti alone, in other stacks: about +0.25 V for 1 nm of its oxide (Maeng et al., Applied Physics Letters 96, 082905, 2010).", "limits": "There is no silicon channel, gate metal or fixed charge, and the layer was put at the interface by hand. The potentials have no explicit long-range electrostatics. PET-MAD's energies favour large dipoles more than r²SCAN's do, so it probably exaggerates differences between layers. The slab's free faces can set its gap. The melt's height is fixed by an assumed volume for each oxide, which the added thickness mostly repeats.", "note": "This is one small glass. Its step scatters from glass to glass by 0.6 to 1.2 V, depending on the layer, so only the mean of many is a prediction. A state's shares are of its weight inside VASP's PAW spheres, and another division would give other shares.", "zero_of_the_shifts": "The blank only adds HfO₂ to HfO₂, which should shift nothing, yet its vacuum step lies 0.26 ± 0.05 V from that of the stack with no layer, for an unknown cause. So the zero of these shifts is unsure by about that much, and those from the blank were mostly more negative than the measured ones. This layer's mean shift is negative from the blank and positive from the stack with no layer, so the calculation doesn't show which way it moves a threshold.", "threshold_shift_of_all_cells_V": {"mean": -0.197, "standard_error": 0.057, "cells": 125, "mean_from_the_stack_with_no_layer": 0.061}, "r2SCAN": {"vacuum_step_hafnia_less_silica_eV": -0.766, "slab_gap_eV": 2.616, "highest_filled_state_shares": {"O": 0.94, "Si": 0.0, "Hf": 0.06, "Ti": 0.0, "Eu": 0.0}, "lowest_empty_state_shares": {"O": 0.11, "Si": 0.0, "Hf": 0.01, "Ti": 0.85, "Eu": 0.03}, "threshold_shift_V": -0.648, "largest_force_left_eV_per_angstrom": 0.071, "dopants": {"Eu": {"effective_coordination_number": 4.94, "oxygen_bond_angstrom": 2.291, "share_of_its_oxygens_on_Si": 0.1, "share_of_its_oxygens_on_Hf": 0.5}, "Ti": {"effective_coordination_number": 4.3, "oxygen_bond_angstrom": 1.86, "share_of_its_oxygens_on_Si": 0.35, "share_of_its_oxygens_on_Hf": 0.35}}, "Si_O_Si_bridges": 44, "oxygens_on_one_Si": 8, "O_O_bonds": 0}, "structure_from_the_learned_potentials": {"cell_angstrom": [10.5, 10.5, 29.0], "elements": "O O O O O Si Si O Si Si Si O Si Si O O O Si O Si Si O O Si Si Si O O O O O Si O O O O O O O O Si O O O Si O O O O O O O O Si O O O Si Si O Si Si Si O Si O Si O O O O O Hf O O O Hf O Hf O O O O O O O Hf O O O Hf Hf O O O O Hf O O O O O O Hf Hf O Hf O Hf O O Hf O O Hf Hf O O Hf O Hf O Hf O Hf O Hf O O Hf O Hf O O Hf O O O O O O O Hf Hf O Ti O O Ti Eu O Eu Ti O O O O O Ti O Ti O Ti O O O O", "tags": "10101100000011110010110100110001001100111010000101011100101101001011011021122222121211221221222121211111111222211122211221121112221212122121121111111111111111111111111", "positions_angstrom": [[10.409, 7.953, 11.284], [6.463, 9.793, 5.251], [8.519, 6.374, 12.124], [7.145, 3.904, 5.632], [7.374, 4.047, 11.868], [9.327, 0.823, 9.008], [5.062, 9.721, 6.089], [4.737, 3.018, 6.175], [2.286, 0.317, 6.169], [1.471, 7.931, 7.438], [6.609, 5.971, 8.524], [3.157, 4.156, 7.905], [2.067, 5.372, 11.947], [10.051, 6.85, 12.393], [1.275, 8.27, 9.06], [5.242, 3.933, 13.314], [5.326, 6.929, 8.15], [5.747, 4.28, 6.367], [2.612, 4.129, 12.819], [3.699, 2.698, 7.365], [0.593, 9.062, 10.327], [5.12, 2.926, 10.964], [3.79, 0.089, 5.533], [6.124, 3.114, 12.204], [8.681, 3.822, 6.2], [6.807, 9.943, 8.518], [9.921, 10.047, 9.784], [4.349, 0.465, 10.724], [4.597, 8.189, 5.979], [6.177, 4.528, 7.918], [0.676, 4.201, 8.544], [4.112, 1.975, 10.128], [8.748, 3.639, 7.82], [8.982, 10.395, 5.312], [10.233, 7.391, 13.906], [6.83, 5.924, 10.113], [1.889, 9.407, 6.88], [8.011, 6.479, 7.803], [9.752, 2.211, 9.744], [7.691, 0.747, 8.974], [2.172, 4.053, 9.228], [4.516, 2.015, 8.584], [6.622, 1.787, 12.894], [9.978, 0.842, 7.528], [9.97, 1.032, 5.912], [5.452, 10.163, 7.628], [8.366, 7.775, 5.489], [4.347, 8.412, 11.363], [2.732, 6.909, 7.185], [3.816, 0.241, 17.791], [0.962, 0.732, 5.304], [4.441, 2.223, 15.76], [1.523, 9.972, 11.341], [3.863, 7.833, 12.797], [9.45, 2.54, 5.553], [2.49, 1.681, 7.042], [2.745, 6.732, 12.464], [7.912, 9.303, 5.83], [5.313, 9.665, 11.071], [6.312, 9.241, 9.869], [9.066, 6.73, 6.544], [7.986, 5.293, 11.058], [4.341, 6.862, 6.84], [4.889, 5.607, 5.935], [6.833, 0.306, 13.541], [9.337, 5.275, 5.862], [9.727, 3.694, 9.083], [6.207, 9.845, 12.397], [0.046, 7.358, 6.874], [2.361, 5.201, 10.351], [9.201, 4.772, 10.146], [7.828, 9.237, 7.464], [9.554, 9.415, 22.209], [1.5, 5.847, 19.869], [4.07, 4.952, 15.286], [0.167, 0.666, 21.93], [6.886, 7.665, 23.3], [5.734, 2.415, 23.739], [4.295, 2.414, 22.22], [2.926, 9.407, 23.682], [9.822, 2.716, 16.273], [0.482, 5.916, 23.745], [2.149, 3.19, 15.449], [5.735, 5.919, 23.739], [5.076, 7.123, 13.611], [1.489, 2.407, 19.6], [6.887, 4.166, 23.305], [2.925, 5.91, 23.693], [1.546, 9.51, 19.657], [0.168, 4.164, 21.933], [9.552, 2.416, 22.212], [2.574, 7.641, 19.598], [2.889, 0.664, 21.734], [5.415, 4.164, 21.923], [2.926, 2.406, 23.698], [10.333, 9.024, 16.249], [9.553, 5.916, 22.208], [3.741, 4.656, 17.876], [0.483, 2.413, 23.749], [9.198, 4.164, 18.263], [7.091, 5.317, 15.078], [7.316, 2.446, 15.896], [4.035, 9.457, 20.084], [5.314, 5.975, 18.46], [10.436, 5.944, 18.516], [6.771, 4.626, 17.754], [10.475, 9.346, 18.359], [5.416, 7.662, 21.914], [4.298, 5.912, 22.219], [2.892, 7.652, 21.734], [8.174, 2.419, 23.677], [7.818, 7.683, 19.671], [9.296, 2.332, 20.017], [4.041, 5.87, 20.096], [1.635, 7.661, 23.319], [1.633, 4.16, 23.325], [8.142, 4.165, 21.72], [9.272, 9.463, 20.06], [8.259, 4.208, 16.373], [8.142, 0.67, 21.72], [6.883, 0.666, 23.303], [9.231, 5.916, 20.122], [2.757, 0.746, 19.533], [8.174, 9.416, 23.67], [2.702, 4.11, 19.613], [1.241, 4.265, 17.852], [7.812, 0.712, 19.556], [2.89, 4.153, 21.741], [0.484, 9.413, 23.746], [4.299, 9.412, 22.211], [6.715, 9.455, 19.891], [1.635, 0.662, 23.321], [9.216, 0.608, 17.989], [0.17, 7.666, 21.925], [7.717, 4.103, 19.674], [5.735, 9.415, 23.733], [8.174, 5.919, 23.672], [9.216, 7.67, 18.288], [8.145, 7.663, 21.718], [6.44, 7.657, 18.072], [6.675, 5.898, 19.968], [5.413, 0.666, 21.918], [10.43, 2.398, 18.253], [5.254, 9.326, 18.466], [5.954, 0.14, 14.915], [0.154, 7.257, 15.66], [6.769, 2.4, 19.617], [8.358, 0.095, 13.923], [3.49, 3.208, 14.12], [9.597, 0.589, 15.538], [3.923, 2.422, 20.058], [2.653, 0.954, 16.012], [5.507, 5.496, 14.347], [2.594, 2.652, 10.056], [1.202, 0.789, 17.622], [1.15, 7.576, 18.066], [3.21, 1.49, 13.463], [9.654, 5.899, 16.376], [2.476, 4.755, 16.437], [3.162, 9.08, 13.607], [2.155, 10.493, 13.002], [6.489, 0.346, 17.761], [5.971, 1.373, 16.265], [3.973, 7.633, 18.152], [1.073, 0.299, 14.399], [0.483, 5.532, 12.201], [1.736, 6.268, 15.776]]}, "structure_after_r2SCAN": {"cell_angstrom": [10.5, 10.5, 29.0], "elements": "O O O O O Si Si O Si Si Si O Si Si O O O Si O Si Si O O Si Si Si O O O O O Si O O O O O O O O Si O O O Si O O O O O O O O Si O O O Si Si O Si Si Si O Si O Si O O O O O Hf O O O Hf O Hf O O O O O O O Hf O O O Hf Hf O O O O Hf O O O O O O Hf Hf O Hf O Hf O O Hf O O Hf Hf O O Hf O Hf O Hf O Hf O Hf O O Hf O Hf O O Hf O O O O O O O Hf Hf O Ti O O Ti Eu O Eu Ti O O O O O Ti O Ti O Ti O O O O", "tags": "10101100000011110010110100110001001100111010000101011100101101001011011021122222121211221221222121211111111222211122211221121112221212122121121111111111111111111111111", "positions_angstrom": [[10.352, 7.926, 11.266], [6.463, 9.793, 5.251], [8.452, 6.351, 12.128], [7.145, 3.904, 5.632], [7.284, 4.027, 11.846], [9.32, 0.816, 9.007], [5.062, 9.721, 6.089], [4.737, 3.018, 6.175], [2.286, 0.317, 6.169], [1.471, 7.931, 7.438], [6.609, 5.971, 8.524], [3.157, 4.156, 7.905], [1.98, 5.399, 11.926], [9.974, 6.849, 12.4], [1.253, 8.242, 9.052], [5.155, 3.902, 13.338], [5.326, 6.929, 8.15], [5.747, 4.28, 6.367], [2.551, 4.168, 12.788], [3.699, 2.698, 7.365], [0.538, 9.02, 10.3], [5.019, 2.954, 10.954], [3.79, 0.089, 5.533], [6.022, 3.112, 12.195], [8.681, 3.822, 6.2], [6.807, 9.943, 8.518], [9.873, 10.01, 9.757], [4.294, 0.456, 10.68], [4.597, 8.189, 5.979], [6.177, 4.528, 7.918], [0.676, 4.201, 8.544], [4.06, 1.968, 10.113], [8.748, 3.639, 7.82], [8.982, 10.395, 5.312], [10.119, 7.428, 13.9], [6.81, 5.93, 10.109], [1.889, 9.407, 6.88], [8.011, 6.479, 7.803], [9.764, 2.2, 9.743], [7.682, 0.754, 8.968], [2.164, 4.058, 9.221], [4.516, 2.015, 8.584], [6.494, 1.74, 12.805], [9.978, 0.842, 7.528], [9.97, 1.032, 5.912], [5.452, 10.163, 7.628], [8.366, 7.775, 5.489], [4.23, 8.385, 11.26], [2.732, 6.909, 7.185], [3.487, 0.235, 17.786], [0.962, 0.732, 5.304], [4.263, 2.208, 15.68], [1.496, 9.948, 11.252], [3.75, 7.861, 12.722], [9.45, 2.54, 5.553], [2.49, 1.681, 7.042], [2.594, 6.794, 12.423], [7.912, 9.303, 5.83], [5.22, 9.629, 11.012], [6.286, 9.238, 9.856], [9.066, 6.73, 6.544], [7.938, 5.267, 11.062], [4.341, 6.862, 6.84], [4.889, 5.607, 5.935], [6.719, 0.266, 13.454], [9.337, 5.275, 5.862], [9.726, 3.687, 9.086], [6.051, 9.774, 12.376], [0.046, 7.358, 6.874], [2.318, 5.21, 10.34], [9.157, 4.735, 10.156], [7.828, 9.237, 7.464], [9.125, 9.453, 22.123], [1.135, 5.894, 19.804], [3.903, 4.966, 15.271], [-0.262, 0.703, 21.843], [6.456, 7.702, 23.214], [5.305, 2.452, 23.653], [3.866, 2.451, 22.133], [2.497, 9.444, 23.596], [9.598, 2.808, 16.234], [0.053, 5.953, 23.659], [1.955, 3.202, 15.381], [5.306, 5.956, 23.653], [4.95, 7.121, 13.528], [1.113, 2.464, 19.57], [6.457, 4.203, 23.219], [2.496, 5.947, 23.607], [1.176, 9.53, 19.564], [-0.262, 4.201, 21.846], [9.122, 2.453, 22.126], [2.225, 7.673, 19.518], [2.46, 0.701, 21.648], [4.985, 4.201, 21.837], [2.497, 2.443, 23.612], [10.114, 9.1, 16.211], [9.124, 5.953, 22.122], [3.451, 4.663, 17.836], [0.053, 2.45, 23.663], [8.899, 4.198, 18.226], [6.961, 5.366, 15.0], [7.14, 2.48, 15.82], [3.643, 9.472, 20.022], [4.986, 6.012, 18.395], [10.103, 5.976, 18.469], [6.491, 4.696, 17.662], [10.114, 9.367, 18.301], [4.987, 7.699, 21.828], [3.868, 5.949, 22.132], [2.463, 7.689, 21.647], [7.744, 2.456, 23.591], [7.466, 7.717, 19.59], [8.913, 2.365, 19.948], [3.663, 5.915, 20.011], [1.205, 7.698, 23.232], [1.204, 4.198, 23.239], [7.713, 4.203, 21.634], [8.883, 9.49, 19.976], [8.032, 4.262, 16.329], [7.713, 0.707, 21.634], [6.454, 0.703, 23.216], [8.842, 5.965, 20.038], [2.369, 0.783, 19.472], [7.744, 9.453, 23.584], [2.348, 4.151, 19.546], [0.956, 4.313, 17.79], [7.46, 0.748, 19.482], [2.461, 4.19, 21.655], [0.054, 9.45, 23.66], [3.87, 9.449, 22.125], [6.352, 9.492, 19.836], [1.206, 0.699, 23.234], [8.914, 0.646, 17.929], [-0.259, 7.703, 21.838], [7.365, 4.139, 19.587], [5.305, 9.453, 23.646], [7.745, 5.956, 23.586], [8.884, 7.701, 18.211], [7.715, 7.7, 21.631], [6.102, 7.695, 18.018], [6.302, 5.925, 19.893], [4.983, 0.703, 21.831], [10.103, 2.431, 18.217], [4.907, 9.351, 18.44], [5.889, 0.131, 14.862], [-0.019, 7.303, 15.684], [6.425, 2.438, 19.491], [8.26, 0.058, 13.743], [3.371, 3.211, 14.107], [9.397, 0.655, 15.438], [3.532, 2.454, 19.974], [2.418, 0.926, 15.954], [5.344, 5.516, 14.323], [2.544, 2.637, 10.02], [0.916, 0.877, 17.59], [0.819, 7.592, 17.962], [3.075, 1.511, 13.385], [9.449, 5.926, 16.34], [2.219, 4.769, 16.39], [3.104, 9.129, 13.543], [2.048, 10.51, 12.92], [6.175, 0.358, 17.715], [5.808, 1.382, 16.194], [3.641, 7.669, 18.094], [0.904, 0.279, 14.274], [0.396, 5.52, 12.205], [1.562, 6.318, 15.71]]}, "run_times": ["melt and quench of 2 cells with the learned potential PET-MAD, 64 runs (167 atoms): 2,162 to 5,588 s each on 4 vCPUs (AMD EPYC, Intel Xeon).", "r²SCAN relaxation in VASP, 128 runs (167 atoms): 905 to 18,581 s each on 16 vCPUs (AMD EPYC, Intel Xeon).", "HSE06 single point in VASP, 4 runs (167 atoms): 1,545 to 2,309 s each on 16 vCPUs (AMD EPYC)."]}